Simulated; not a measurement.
{"film": "borophosphosilicate glass with three B and two P to 14 Si", "guest": "Sr", "method": "Plane-wave PAW DFT in our DFT code, at Γ, in fixed periodic cells with one added atom of the guest. Many starts were proposed by a learned potential, and r²SCAN found every structure here, with a cutoff of 330 eV, coarse grids and a held total spin. Energies are single points at those structures, with a free spin and the program's search for lower electronic states, in r²SCAN, r²SCAN+rVV10 and PBEsol at 570 eV, and in HSE06 and DD-PBE0 at 510 eV. (The cutoffs are smooth, and the program's warnings quote their upper ends, 10% higher.) Another method may prefer another site, spin or path than r²SCAN's. DD-PBE0 is PBE0 with 1/ε∞ of exact exchange, here 0.46. A full shell with a wide gap was tested for a magnetic state only in r²SCAN. There is no spin–orbit coupling, and no thermal or zero-point term. A cell's highest filled and lowest empty Kohn–Sham levels are given where they lie at the guest, shifted for its images, which can put them outside the gap.", "cells": "The film is modelled by 5 periodic cells, with no surface, which were chosen from 12 for a low energy and a wide gap. Each was built from chosen groups, with no dangling bond, by Wooten, Winer and Weaire's bond switching on our own rough springs, at a chosen 2.18 g/cm³, so its chemistry is assumed, and a deposited film has more defects. The learned potential PET-MAD-S 1.6 then relaxed each, with or without a brief anneal, and kept whichever of 40 or more local disturbances lowered it, and r²SCAN+rVV10 relaxed it to zero stress. This record uses 2 of them.", "check_against_measurements": "We found no measured energy of solution or charge level to check these against. Ten ions' bonds in silica, two silicate glasses and As₂Se₃ were a mean of 3.7% from those in X-ray absorption, and mostly too long, which missed our mark of 3%. The measured ions have compensating charges nearby, which these lack, and six are in a glass of another composition.", "known_errors": "Cells scatter by a median 0.14 eV, and in 10 trials another seed's first search moved the stablest energy by a mean of 0.15 eV (each about 6% of a typical one), and at worst by 0.65 eV. In cells four times as large, 9 energies at charge +1 moved by a mean of 0.02 eV (about 1%), 16 at +2 by 0.10 eV (2%), and 10 at higher charges by 0.25 eV (5%), and at worst by 0.53 eV. About a tenth of charged sites have a potential that is centred away from the guest, and can be further off. VASP's r²SCAN, at the same structures, differed from 21 energies of solution by a mean of 0.04 eV (1.5%). A search twice as hard found a site over 0.1 eV lower for 16 of 81 charges, and ended that much higher for 3. Real films have rarer and deeper sites, and other defects, than a few small cells do, and their density may differ.", "film_alone": {"atoms_in_a_cell": {"Si": 28, "B": 6, "P": 4, "O": 75}, "density_g_per_cm3": 2.26, "r²SCAN_permittivity_at_Γ_as_a_median_of_three_cells": {"static": 3.95, "optical": 2.19}, "gap_at_Γ_eV": {"r²SCAN": 5.89, "r²SCAN+rVV10": 5.76, "PBEsol": 5.25, "HSE06": 7.01, "DD-PBE0": 9.91}}, "definitions": "An energy of solution is that of moving one atom from its own crystal (fcc Sr, relaxed in each semilocal method on a dense mesh), or from the vacuum, to the lowest site found in a cell. Any electrons go to or from the middle of that method's gap. A real contact sets another Fermi level, and each eV higher adds the charge × 1 eV, so a negative energy needn't mean that the metal dissolves. A charge is the whole cell's, and needn't be the guest's oxidation state. Its images are corrected by Kumagai and Oba's scheme. Charges from 0 to +2 were tried. A learned potential relaxed over 100 starts in a cell, in its voids and its bonds, and at each charge r²SCAN relaxed the lowest few and some others. The guest replaces no atom, so a slow reaction with the film could end lower. A charge has values only if r²SCAN leaves no loose electron, hole or spin in the film in at least half of the cells, though the film's own bonds may take up or give a pair of electrons. A level under 0 or over the gap lies in a band. Two of the film's atoms count as bonded up to 0.33 Å over their covalent radii's sum, unless both are Si, Ge, B or P and they share two or more N, O or C neighbours. A bond is listed as broken or made only if their distance also changes by over 0.5 Å, and a metal's contacts with metals, Si or Ge aren't listed.", "stablest_charge_at_mid-gap": {"r²SCAN": "+2", "r²SCAN+rVV10": "+2", "PBEsol": "+2", "HSE06": "+2", "DD-PBE0": "+2"}, "its_mean_energy_of_solution_eV": {"from_its_crystal": {"r²SCAN": -3.29, "r²SCAN+rVV10": -3.57, "PBEsol": -3.02}, "from_the_free_atom": {"r²SCAN": -5.12, "r²SCAN+rVV10": -5.55, "PBEsol": -4.83, "HSE06": -5.19, "DD-PBE0": -6.08}}, "mean_charge_levels_over_the_valence_edge_eV": {"r²SCAN": {"+2/0": 3.24}, "r²SCAN+rVV10": {"+2/0": 3.22}, "PBEsol": {"+2/0": 2.85}, "HSE06": {"+2/0": 4.15}, "DD-PBE0": {"+2/0": 6.04}}, "methods_agree_on": {"the_stablest_charge": true, "the_sign_from_its_crystal": true, "the_sign_from_the_free_atom": true}, "by_charge": {"0": {"mean_from_its_crystal_eV": {"r²SCAN": -2.7, "r²SCAN+rVV10": -2.9, "PBEsol": -2.58}, "mean_from_the_free_atom_eV": {"r²SCAN": -4.53, "r²SCAN+rVV10": -4.87, "PBEsol": -4.39, "HSE06": -3.9, "DD-PBE0": -3.91}, "r²SCAN_lowest_sites": {"cell 1": {"from_its_crystal_eV": -2.65, "film's_bonds_changed": {"broken": {"P–O": 1}, "made": {"B–O": 1}}, "neighbours_Å": "O 2.43, O 2.47, O 2.62, O 2.64, O 2.69, O 2.70, O 2.76, O 2.82, O 2.96", "guest's_Bader_charge_e": 1.69, "cell's_moment_μB": 0, "highest_filled_level": {"over_the_film's_valence_edge_eV": 1.4, "share_on_the_guest": 0.02}, "atoms_within_3.6_Å_of_the_guest_xyz": "O -0.10 -2.02 -1.35; O 0.22 2.38 -0.60; O -2.17 1.42 0.39; O -0.99 -0.62 2.36; O 1.05 -2.33 0.82; O 2.19 -1.16 -1.08; B -2.74 0.18 0.15; O 2.58 0.83 0.53; O -2.55 -0.25 -1.18; O 1.21 0.66 2.62; P 1.22 -2.59 -0.89; Si 3.16 0.07 -0.80; O -3.04 -0.65 1.14; Si 0.30 -0.49 3.32; Si 2.60 1.30 2.09; B -2.49 -0.58 2.52"}, "cell 2": {"from_its_crystal_eV": -2.75, "film's_bonds_changed": {"broken": {"P–O": 1}}, "neighbours_Å": "O 2.27, O 2.29, O 2.42, O 2.89, O 2.90, O 2.98", "guest's_Bader_charge_e": 1.69, "cell's_moment_μB": 0, "highest_filled_level": {"over_the_film's_valence_edge_eV": 2.31, "share_on_the_guest": 0.01}, "atoms_within_3.6_Å_of_the_guest_xyz": "O 1.70 0.49 -1.42; O -0.85 2.02 -0.68; O -0.69 -1.35 -1.89; O -0.90 0.62 2.67; O -2.58 -1.00 0.87; O 0.63 -1.45 2.53; Si -0.54 -0.77 3.46; P 0.06 -1.94 -3.02"}}}, "+1": {"mean_from_its_crystal_eV": {"r²SCAN": -2.18, "r²SCAN+rVV10": -2.42, "PBEsol": -1.98}, "mean_from_the_free_atom_eV": {"r²SCAN": -4.01, "r²SCAN+rVV10": -4.4, "PBEsol": -3.79, "HSE06": -3.64, "DD-PBE0": -3.98}, "r²SCAN_lowest_sites": {"cell 1": {"from_its_crystal_eV": -2.14, "charge_correction_in_that_eV": 0.52, "film's_bonds_changed": "none", "neighbours_Å": "O 2.40, O 2.42, O 2.50, O 2.64, O 2.85, O 3.21", "guest's_Bader_charge_e": 1.75, "cell's_moment_μB": 1.0, "guest's_Hirshfeld_moment_μB": 0.01, "atoms_within_3.6_Å_of_the_guest_xyz": "O -0.56 0.70 -2.23; O 0.36 -2.36 0.40; O 0.50 1.51 1.93; O -0.04 2.64 -0.18; O 2.72 0.42 -0.73; O -1.85 2.15 1.50; O -1.93 -2.04 -1.55; O 1.81 -0.41 2.74; Si -0.36 2.94 1.55"}, "cell 2": {"from_its_crystal_eV": -2.21, "charge_correction_in_that_eV": 0.51, "film's_bonds_changed": {"broken": {"P–O": 1}}, "neighbours_Å": "O 2.38, O 2.40, O 2.46, O 2.79, O 2.79, O 2.80", "guest's_Bader_charge_e": 1.72, "cell's_moment_μB": 1.0, "guest's_Hirshfeld_moment_μB": 0.01, "highest_filled_level": {"over_the_film's_valence_edge_eV": 1.54, "share_on_the_guest": 0.01}, "lowest_empty_level": {"over_the_film's_valence_edge_eV": 3.73, "share_on_the_guest": 0.02}, "atoms_within_3.6_Å_of_the_guest_xyz": "O -0.63 2.10 -0.94; O -0.71 -1.15 -1.98; O 1.60 0.80 -1.68; O 0.65 -1.32 2.37; O -2.54 -0.91 0.70; O -0.89 0.72 2.56; P 0.13 2.30 -2.23; Si -0.52 -0.67 3.33; P 0.01 -1.80 -3.10; O -1.46 -3.26 0.38"}}}, "+2": {"mean_from_its_crystal_eV": {"r²SCAN": -3.29, "r²SCAN+rVV10": -3.57, "PBEsol": -3.02}, "mean_from_the_free_atom_eV": {"r²SCAN": -5.12, "r²SCAN+rVV10": -5.55, "PBEsol": -4.83, "HSE06": -5.19, "DD-PBE0": -6.08}, "r²SCAN_lowest_sites": {"cell 1": {"from_its_crystal_eV": -3.44, "charge_correction_in_that_eV": 1.77, "film's_bonds_changed": "none", "neighbours_Å": "O 2.31, O 2.38, O 2.66, O 2.80, O 3.02, O 3.12", "guest's_Bader_charge_e": 1.75, "cell's_moment_μB": 0, "atoms_within_3.6_Å_of_the_guest_xyz": "O 0.37 -2.21 0.56; O -0.63 0.98 -2.08; O 0.50 1.65 2.03; O 2.68 0.55 -0.61; O -1.89 -1.86 -1.44; O -1.87 2.08 1.39; Si -0.50 2.89 1.69; O 1.85 -0.23 2.85; O -0.11 3.57 0.28; O 0.28 -2.27 -2.76"}, "cell 2": {"from_its_crystal_eV": -3.13, "charge_correction_in_that_eV": 1.79, "film's_bonds_changed": "none", "neighbours_Å": "O 2.40, O 2.43, O 2.56, O 2.64, O 2.87, O 3.04, O 3.16", "guest's_Bader_charge_e": 1.74, "cell's_moment_μB": 0, "atoms_within_3.6_Å_of_the_guest_xyz": "O -0.74 -0.87 -2.11; O -0.40 2.23 -0.90; O -2.45 -0.55 0.50; O 0.30 -1.12 2.38; O -0.88 1.13 2.49; O 1.18 1.27 -2.50; O -1.33 -2.85 0.23; P 0.29 2.53 -2.18; Si -0.80 -0.30 3.28; Si -2.79 -2.13 0.15"}}}}, "doubts": ["Some of these results are doubtful; see the notes after them."], "notes_on_the_results": {"doubts": ["At charge +1 in cell 1, in r²SCAN, r²SCAN+rVV10, PBEsol and HSE06, an electron lies in the film, away from the guest.", "At charge +1 in cell 1, in DD-PBE0, much of the spin lies in the film, away from the guest."]}, "run_times": ["the guest's starting places, by geometry alone, 2 runs: 9 to 13 s each on 4 vCPUs (AMD EPYC 9755).", "relaxations with a learned potential, and not DFT, 12 runs (114 atoms): 7 to 25 s each on one shared H100.", "relaxations at each charge, in r²SCAN at the searches' cutoff, in our DFT code, 2 runs (114 atoms): 66 to 88 s each on one H100.", "single points in r²SCAN, then r²SCAN+rVV10, then PBEsol, with the search for lower states, in our DFT code, 8 runs (113 to 114 atoms): 68 to 457 s each on 8 vCPUs (AMD EPYC, AMD EPYC 9755, Intel Xeon).", "single points in HSE06, then DD-PBE0, with the search for lower states, in our DFT code, 2 runs (113 atoms): 15 to 17 s each on one H200.", "single points in HSE06, then DD-PBE0, with the search for lower states, in our DFT code, 6 runs (114 atoms): 18 to 53 s each on one H100.", "relaxations of the film with the guest taken out, in r²SCAN at the searches' cutoff, in our DFT code, 2 runs (113 atoms): 379 to 448 s each on 4 vCPUs (AMD EPYC 9755).", "single points in r²SCAN, with the search for lower states, in our DFT code, 2 runs (113 atoms): 57 to 61 s each on 8 vCPUs (AMD EPYC 9755).", "the free atom in r²SCAN, in our DFT code (1 atoms): 42 s on 8 vCPUs (AMD EPYC).", "the free atom in r²SCAN+rVV10, in our DFT code (1 atoms): 44 s on 8 vCPUs (AMD EPYC).", "the free atom in PBEsol, in our DFT code (1 atoms): 8 s on 8 vCPUs (AMD EPYC).", "the free atom in HSE06, in our DFT code (1 atoms): 36 s on 8 vCPUs (AMD EPYC).", "the free atom in DD-PBE0, in our DFT code (1 atoms): 116 s on 8 vCPUs (Intel Xeon).", "the guest's own crystal, relaxed in r²SCAN, in our DFT code (1 atoms): 41 s on 8 vCPUs (AMD EPYC).", "the guest's own crystal, relaxed in r²SCAN+rVV10, in our DFT code (1 atoms): 44 s on 8 vCPUs (AMD EPYC).", "the guest's own crystal, relaxed in PBEsol, in our DFT code (1 atoms): 12 s on 8 vCPUs (AMD EPYC)."]}